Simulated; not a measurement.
{"formula": "Pb5ZrTi4O15", "space_group": "Cmm2", "property": "dielectric response", "method": {"name": "r²SCAN perturbation theory, at 0 K", "program": "dft", "known_error": "In our tests of r²SCAN on salts of Pb or Bi, without spin–orbit coupling, the static permittivity was typically 17% from the measured one and up to 68% (12 crystals), and no electronic permittivity under 10 was compared with a measurement."}, "notes": ["r²SCAN can greatly overstate the polar distortion of a salt of Pb or Bi, and the frequencies and the static permittivity may then be well off.", "The indices and the reflectance, at normal incidence, hold well below the gap and above the vibrations, and the polarisability is by Clausius and Mossotti's relation. A single permittivity is a mean over directions, and the single index and the reflectance follow from the mean electronic permittivity. The principal indices are listed lowest first, and the birefringence is their spread.", "Tensors have x along a and y in the plane of a and b, and a Born tensor is that of the atom at its site's listed position, with a row for each direction of the field. An element's sites are numbered in the structure's order.", "The listed frequencies are harmonic, at Γ and transverse, with each degenerate set given once. Stability away from Γ wasn't calculated.", "The static permittivity is for a cell that keeps its shape, so it leaves out any part from a piezoelectric strain.", "The remaining notes are on the crystal's structure and ground state.", "The gap in r²SCAN is typically 20 to 30% too narrow, by our tests."], "values": {"static_permittivity": 58.3, "electronic_permittivity": 5.92, "ionic_permittivity": 52.3, "refractive_index": 2.43, "principal_refractive_indices": [2.386, 2.456, 2.457], "birefringence": 0.071, "reflectance_below_the_gap": 0.174, "electronic_polarisability_Å3_per_formula_unit": 49.6, "static_permittivity_tensor": [[84.3, 0, 0], [0, 71.8, 0], [0, 0, 18.7]], "electronic_permittivity_tensor": [[6.04, 0, 0], [0, 6.03, 0], [0, 0, 5.69]], "born_charges_e": [{"site": "Pb1", "mean": 3.55, "tensor": [[3.83, 0, 0], [0, 3.76, 0], [0, 0, 3.06]]}, {"site": "Pb2", "mean": 3.53, "tensor": [[3.63, 0, 0], [0, 3.64, 0.02], [0, 0.04, 3.31]]}, {"site": "Pb3", "mean": 3.54, "tensor": [[3.72, 0, 0], [0, 3.71, -0.02], [0, 0.16, 3.2]]}, {"site": "Zr", "mean": 5.8, "tensor": [[5.73, 0, 0], [0, 5.98, 0], [0, 0, 5.67]]}, {"site": "Ti1", "mean": 5.3, "tensor": [[5.46, 0, 0], [0, 5.54, 0.17], [0, 0.12, 4.89]]}, {"site": "Ti2", "mean": 5.37, "tensor": [[5.69, 0, 0], [0, 5.5, 0.04], [0, -0.02, 4.92]]}, {"site": "O1", "mean": -3.03, "tensor": [[-2.53, 0, 0], [0, -2.37, 0], [0, 0, -4.17]]}, {"site": "O2", "mean": -3.13, "tensor": [[-3.72, 1.06, 0], [1.05, -3.59, 0], [0, 0, -2.06]]}, {"site": "O3", "mean": -2.65, "tensor": [[-1.93, 0, 0], [0, -1.93, -0.18], [0, -0.11, -4.09]]}, {"site": "O4", "mean": -2.67, "tensor": [[-1.91, 0, 0], [0, -1.98, -0.07], [0, -0.06, -4.11]]}, {"site": "O5", "mean": -3.13, "tensor": [[-3.54, 0.97, 0.06], [1.0, -3.74, -0.11], [0.09, -0.09, -2.1]]}, {"site": "O6", "mean": -3.1, "tensor": [[-3.68, -0.98, 0], [-0.98, -3.55, 0.03], [0.01, 0.01, -2.07]]}], "infrared_active_frequencies_cm-1": [43, 58, 58, 60, 64, 73, 75, 77, 77, 79, 82, 87, 115, 143, 147, 151, 164, 190, 196, 199, 210, 211, 214, 227, 231, 237, 240, 259, 267, 275, 287, 295, 297, 307, 307, 320, 347, 367, 374, 375, 384, 388, 432, 454, 458, 472, 479, 489, 509, 519, 536, 671, 678, 691, 717, 735, 745, 754, 773], "permittivity_that_each_adds": [3.12, 0.18, 0.36, 0.01, 0.8, 0.04, 3.45, 13.8, 0.01, 1.24, 0.04, 8.25, 0.79, 0.01, 0.03, 0.01, 1.98, 0.19, 0.04, 0.93, 0.0, 0.1, 0.07, 6.43, 0.75, 5.35, 0.04, 0.57, 0.07, 0.0, 0.17, 0.08, 0.21, 0.22, 0.06, 0.0, 0.21, 0.07, 0.03, 0.01, 0.1, 0.88, 0.0, 0.0, 0.0, 0.0, 0.0, 0.07, 0.58, 0.49, 0.09, 0.01, 0.0, 0.0, 0.36, 0.08, 0.0, 0.0, 0.01], "other_optical_frequencies_cm-1": [49, 65, 117, 132, 194, 258, 272, 285, 303, 322, 396, 462, 526], "highest_polar_longitudinal_frequency_cm-1": 835}, "measured": ["Measured on PbZr0.2Ti0.8O3 (alloy, P4mm): refractive index 2.607 (film, at 633 nm, prism coupling).", "Measured on PbZr0.2Ti0.8O3 (alloy, P4mm): static permittivity 319 (film, at 1 kHz, random orientation).", "Measured on PbZr0.2Ti0.8O3 (alloy, P4mm): static permittivity 75 (film, 100 nm, 293 K, out-of-plane capacitance at 10 kHz)."], "structure": {"cell": {"a": 5.526, "b": 27.645, "c": 4.381}, "sites": [["Pb", "2a", 0, 0, 0], ["Pb", "4e", 0, 0.2004, -0.0056], ["Pb", "4e", 0, 0.3974, 0.9962], ["Zr", "2b", 0, 0.5, 0.4433], ["Ti", "4e", 0, 0.1025, 0.4478], ["Ti", "4e", 0, 0.2991, 0.4461], ["O", "2b", 0, 0.5, 0.8924], ["O", "4c", 0.25, 0.25, 0.3507], ["O", "4e", 0, 0.103, 0.8459], ["O", "4e", 0, 0.2997, 0.8443], ["O", "8f", 0.2403, 0.0529, 0.3517], ["O", "8f", 0.2484, 0.3485, 0.3477]], "relaxed_in": "r²SCAN", "starting_structure": "a calculated one from the Materials Project"}, "ground_state": {"method": "r²SCAN", "program": "dft", "energy_above_hull_meV_per_atom": 10, "magnetic_order": "none"}, "notes_on_the_results": {"notes": ["Of the 52.3 that the ions add to the mean permittivity, 13.8 comes from the vibration at 77 cm⁻¹ (kinetic energy 46% O, 31% Pb and 14% Zr), 8.25 from that at 87 cm⁻¹ (50% Pb, 31% O and 11% Ti) and 6.44 from that at 227 cm⁻¹ (46% O, 27% Zr and 24% Ti). The lowest vibration that adds 0.1 or more is at 43 cm⁻¹ (91% Pb), and adds 3.12. The polar vibrations' mean frequency, weighted by what each adds and taken over inverse squares, is 88 cm⁻¹.", "The lowest optical vibration's kinetic energy is 91% Pb, and the highest one's 97% O."]}, "run_times": {"this_property": ["r²SCAN DFPT Γ-point phonons, permittivity and Born charges with their ground state (25 atoms, 30 k-points, further k-points of its own for the field's response): 2.4 min on 16 vCPUs (AMD EPYC).", "r²SCAN DFPT Γ-point phonons with their ground state (25 atoms, 100 k-points): 3.1 min on 16 vCPUs (AMD EPYC).", "Together these used 88 vCPU-minutes."]}}